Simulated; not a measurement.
{"formula": "BaGa2SiO6", "space_group": "C2/c", "property": "effective masses", "method": {"name": "r²SCAN without spin–orbit coupling or phonons, as the bare bands' conductivity masses, averaged over each edge's carriers at 300 K", "program": "The DFT code and BoltzTraP2 26.3.1", "known_error": "We have no test on bands as narrow as its holes', whose masses depend strongly on the functional, and whose real carriers often hop as small polarons, while in our tests the electrons' masses of 12 semiconductors were 8% off HSE06's."}, "notes": ["A carrier's mass is the harmonic mean over directions.", "The distance to the next band is the least at one k-point, among the states within 0.1 eV of the edge.", "Coordinates of k are in the reciprocal axes of the conventional cell.", "The remaining notes are on the crystal's structure and ground state.", "The gap in r²SCAN is typically 20 to 30% too narrow, by our tests."], "values": {"electron_mass_mₑ": 0.45, "electron_masses_by_direction_mₑ": {"at 2° from c": 0.37, "at 2° from the normal to the bc plane": 0.49, "along b": 0.51}, "electron_density_of_states_mass_mₑ": 0.44, "effective_density_of_conduction_states_at_300_K_per_cm3": 7.4e+18, "conduction_bottom_at": "Γ", "distance_to_the_next_conduction_band_eV": 1.55, "hole_mass_mₑ": 3.3, "hole_masses_by_direction_mₑ": {"at 8° from a": 1.8, "at 8° from the normal to the ab plane": 5.0, "along b": 7.2}, "hole_density_of_states_mass_mₑ": 3.4, "effective_density_of_valence_states_at_300_K_per_cm3": 1.6e+20, "valence_top_at": "zone-boundary point k = (0, 1, 0)", "distance_to_the_next_valence_band_eV": 0.06}, "structure": {"cell": {"a": 11.17, "b": 9.507, "c": 6.529, "beta": 122.03}, "sites": [["Ba", "4e", 0, 0.1897, 0.25], ["Ga", "8f", 0.2061, 0.44, 0.1369], ["Si", "4e", 0, 0.8074, 0.25], ["O", "8f", 0.0979, 0.2829, 0.9912], ["O", "8f", 0.1001, 0.0936, 0.6992], ["O", "8f", 0.1808, 0.4384, 0.3984]], "relaxed_in": "r²SCAN", "starting_structure": "a calculated one from the Alexandria database"}, "ground_state": {"method": "r²SCAN", "program": "dft", "energy_above_hull_meV_per_atom": 75, "magnetic_order": "none"}, "run_times": {"this_property": ["r²SCAN single point with band energies, 6 runs (20 atoms, 32 k-points): from 10 s (bands at 56 k-points) to 23 s (bands at 196 k-points) on 16 vCPUs (AMD EPYC), summing to 1.7 min.", "BoltzTraP2, band interpolation and Boltzmann transport (20 atoms, 5 bands, 580 irreducible k-points): 23 s on 4 vCPUs (AMD EPYC).", "Together these used 29 vCPU-minutes."]}}